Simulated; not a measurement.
{"material": "amorphous Ge₄₆In₆Se₄₈", "nominal_atomic_percent": {"Ge": 46.0, "In": 6.0, "Se": 48.0}, "how_its_cells_were_made": "A learned potential (a NEP) cooled 6 melts of about 100 atoms (starting temperature 1200 K) at 0.7 K/ps, under 0.3 GPa, and another, PET-MAD, annealed them. VASP, in r²SCAN+rVV10 without spin, then relaxed each glass's atoms and volume at 0 K. The melts were cooled under a load, which was chosen to bring six trial glasses near their measured densities. So fast a quench leaves more disorder than a real glass has, and the composition may really crystallise or unmix.", "cells": 6, "density": {"method": "The volume that VASP's r²SCAN+rVV10 gave after the learned potential's quench.", "known_error": "It was about 4% under the measured density in 32 chalcogenide glasses and films.", "g_per_cm3": 4.93}, "thermal_conductivity": {"method": "Calculated by the harmonic theory of Allen and Feldman, in r²SCAN+rVV10 without spin, by our plane-wave PAW DFT code. That relaxed each cell's atoms again at its volume, to 0.003 eV/Å, and found its force constants by perturbation theory, at 300 eV and Γ. They were interpolated to 4×4×4 wavevectors, with the long-ranged forces of the Born charges. Those forces are left out in cells 1 and 2, where the filled and empty levels at that k-point, which may be a defect's, lie within 0.5 eV, and the levels there are smeared by 0.05 eV. A mode's diffusivity sums its couplings to the others by the heat flux, and we gave that sum's delta function a Gaussian's standard deviation of 0.4 to 0.43 meV, which is four spacings of the lower half of the modes. The modes have Bose–Einstein statistics, and the structure is frozen at every temperature. Anharmonicity, the long free paths of sound waves, any electrons' heat and a film's interfaces are left out.", "known_error": "It usually reads low, and it failed its check on changes. For about 35 chalcogenide glasses and films at room temperature, it gave a median of about 0.75 of the measured value, and 0.6 to 1.15 for eight in ten. Most bulk selenides read about 0.7, as did Ge₂Sb₂Te₅, the best-measured film, while one laboratory's films and two Te-rich glasses mostly read high. It followed the changes among bulk Ge–Ga–Se glasses, but among like tellurides it did worse than assuming none. Other temperatures are unchecked, and many such glasses soften or crystallise below 600 K.", "numerical_tests": "In tests on about ten chalcogenide cells, another k-point moved the value at 300 K by up to 4%, and the recommended 500 eV by about 1% at most. Leaving out the Born charges' forces lowered it by 2 to 6%. VASP's force constants, with our own sum, gave 7% more in one cell. Twice the atoms moved GeSe₂'s by −1 ± 3%.", "at_300_k_w_per_m_k": 0.216, "its_standard_error_over_the_cells": 0.006, "by_cell_at_300_k_w_per_m_k": {"1": 0.217, "2": 0.232, "3": 0.235, "4": 0.199, "5": 0.208, "6": 0.207}, "thermal_diffusivity_at_300_k_mm2_per_s": 0.144, "by_temperature_w_per_m_k": {"100 K": 0.19, "150 K": 0.205, "200 K": 0.211, "250 K": 0.214, "300 K": 0.216, "400 K": 0.218, "500 K": 0.219, "600 K": 0.219}}, "minimum_thermal_conductivity": {"method": "Cahill and Pohl's formula, for comparison, with the speeds of sound from Voigt's averages of VASP's r²SCAN+rVV10 elastic constants. For those a learned potential proposed how the ions follow a strain.", "known_error": "It reads high. For about 35 chalcogenides, the value at 300 K was a median 1.3 times the measured one, and 1.1 to 2.1 for eight in ten. Such cells' Young's moduli average about 14% under the measured ones, so the speeds are probably a little low.", "longitudinal_and_transverse_speeds_km_per_s": [3.0, 1.65], "at_300_k_w_per_m_k": 0.39, "at_high_temperature_w_per_m_k": 0.4}, "thermodynamics": {"method": "Our harmonic sums over the same r²SCAN+rVV10 modes of our DFT code, at constant volume.", "known_error": "They weren't checked against measurements. They leave out anharmonicity, expansion, the glass transition and the configurational entropy.", "heat_capacity_j_per_g_k": {"100 K": 0.224, "150 K": 0.267, "200 K": 0.287, "250 K": 0.298, "300 K": 0.304, "400 K": 0.31, "500 K": 0.313, "600 K": 0.315}, "vibrational_entropy_at_300_k_j_per_k_and_mole_of_atoms": 40.1, "zero_point_energy_mev_per_atom": 26.2}, "vibrations": {"method": "Our sums over the same harmonic r²SCAN+rVV10 modes and Allen–Feldman diffusivities of our DFT code, with the cells pooled. A participation ratio is 1 where all atoms share a mode's energy equally.", "known_error": "They weren't checked against measurements. In four cells of various glasses, VASP's wavenumbers agreed within about 5 cm⁻¹ (root mean square). So small a cell describes the lowest band poorly, and overstates a localised mode's participation ratio.", "columns": ["per cent of the modes", "their mean diffusivity in mm²/s", "per cent of the conductivity at 300 K", "their mean participation ratio at Γ", "per cent of the infrared intensity at Γ, by the Born charges of cells 3, 4, 5 and 6"], "by_wavenumber_per_cm": {"0 to 20": [1.1, 0.751, 6.2, 0.27, 0.1], "20 to 40": [6.2, 0.362, 16.3, 0.41, 1.7], "40 to 60": [10.2, 0.272, 20.1, 0.47, 2.9], "60 to 80": [11.6, 0.217, 18.1, 0.49, 4.6], "80 to 100": [10.6, 0.17, 13.0, 0.49, 5.5], "100 to 120": [8.1, 0.121, 6.9, 0.39, 5.7], "120 to 140": [5.2, 0.085, 3.1, 0.29, 5.9], "140 to 160": [5.4, 0.085, 3.2, 0.27, 10.6], "160 to 180": [6.5, 0.077, 3.5, 0.26, 10.7], "180 to 200": [7.1, 0.067, 3.2, 0.27, 11.6], "200 to 220": [7.3, 0.056, 2.7, 0.23, 13.7], "220 to 240": [6.4, 0.04, 1.7, 0.2, 8.9], "240 to 260": [6.1, 0.028, 1.1, 0.14, 7.8], "260 to 280": [5.4, 0.021, 0.7, 0.12, 6.4], "280 to 300": [2.3, 0.009, 0.1, 0.06, 2.8], "300 to 320": [0.5, 0.002, 0.0, 0.03, 1.2]}}, "dielectric_response": {"method": "Perturbation theory in r²SCAN+rVV10 by our DFT code, on one shifted k-point, with the ions' part from the harmonic modes at Γ. One soft mode can dominate that part in a cell, so these are medians over cells 3, 4, 5 and 6.", "known_error": "These weren't checked against measurements, and defect levels in a quenched cell's gap can inflate them. In 99 chalcogenide cells the electronic constant was a median 6% above that of a method in VASP, and the static one 9%. In cells 3, 4, 5 and 6, the program warned that the k-points may be too few for this response.", "electronic_dielectric_constant": 12.7, "static_dielectric_constant": 23.1, "mean_born_charges_e": {"Ge": 1.78, "In": 3.08, "Se": -2.09}}, "run_times": ["r²SCAN+rVV10 relaxation, perturbation theory and Allen–Feldman sums in our DFT code, 2 runs (100 atoms): 857 to 902 s each on 16 vCPUs (AMD EPYC).", "r²SCAN+rVV10 relaxation, perturbation theory with a field and Allen–Feldman sums in our DFT code, 4 runs (100 atoms): 853 to 1,056 s each on 16 vCPUs (AMD EPYC)."]}